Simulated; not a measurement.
{"formula": "NaHSeO4", "space_group": "P2_1/c", "property": "infrared spectrum", "method": {"name": "r²SCAN, from the harmonic vibrations at Γ and the Born charges", "program": "dft", "known_error": "In our tests of r²SCAN on 200 measured infrared and Raman lines of 41 crystals, half of the frequencies were within 1.6% and nine in ten within 7%, soft ones worst, but no intensity was compared with a measurement."}, "notes": ["By symmetry, the optical modes are 21Ag + 21Bg, seen in Raman spectra alone; and 20Au + 19Bu, seen in infrared spectra alone.", "Only a few kinds of bond are examined in naming a mode's motion, so it may also stretch others.", "The lines are at their harmonic, transverse frequencies. Stability away from Γ wasn't calculated. Intensities are areas, averaged over directions and for a mole of the formula as it's written. A relative one has the largest as 100, and is null where symmetry forbids the line. Brackets give the direction of the field that is absorbed. Only the main shares of the kinetic energy are given.", "Harmonic stretches of bonds to H lie several per cent above the real ones.", "The remaining notes are on the crystal's structure and ground state.", "The gap in r²SCAN is typically 20 to 30% too narrow, by our tests."], "structure": {"cell": {"a": 5.283, "b": 7.899, "c": 9.34, "beta": 111.83}, "sites": [["Na", "4e", -0.0028, 0.0019, 0.2954], ["H", "4e", 0.3731, 0.0366, 0.1317], ["Se", "4e", 0.4151, 0.7252, 0.5619], ["O", "4e", 0.2294, 0.6086, 0.0484], ["O", "4e", 0.2683, 0.2456, 0.8232], ["O", "4e", 0.2714, 0.5677, 0.6393], ["O", "4e", 0.3808, 0.6552, 0.3907]], "relaxed_in": "r²SCAN", "starting_structure": "a measured one from the Crystallography Open Database"}, "values": {"infrared_active_lines": 39, "strongest_line_cm-1": 3118, "its_intensity_km_per_mol": 1391, "total_intensity_km_per_mol": 3867, "highest_polar_longitudinal_frequency_cm-1": 3169, "lines": [{"frequency_cm-1": 62, "symmetry": "Bg", "relative_intensity": null, "raman_active": true, "kinetic_energy": "O 48%, Se 44%", "motion": "shifts HSeO₄ groups"}, {"frequency_cm-1": 66, "symmetry": "Ag", "relative_intensity": null, "raman_active": true, "kinetic_energy": "Se 50%, O 47%", "motion": "shifts HSeO₄ groups"}, {"frequency_cm-1": 76, "symmetry": "Au (∥ b)", "relative_intensity": 0, "raman_active": false, "kinetic_energy": "O 50%, Se 48%", "motion": "shifts HSeO₄ groups"}, {"frequency_cm-1": 82, "symmetry": "Bu (⊥ b)", "relative_intensity": 0, "raman_active": false, "kinetic_energy": "Se 50%, O 49%", "motion": "shifts HSeO₄ groups"}, {"frequency_cm-1": 88, "symmetry": "Bg", "relative_intensity": null, "raman_active": true, "kinetic_energy": "Se 51%, O 35%", "motion": "shifts HSeO₄ groups"}, {"frequency_cm-1": 92, "symmetry": "Ag", "relative_intensity": null, "raman_active": true, "kinetic_energy": "Se 54%, O 45%", "motion": "shifts HSeO₄ groups"}, {"frequency_cm-1": 96, "symmetry": "Au (∥ b)", "relative_intensity": 0, "raman_active": false, "kinetic_energy": "O 63%, Se 31%"}, {"frequency_cm-1": 102, "symmetry": "Ag", "relative_intensity": null, "raman_active": true, "kinetic_energy": "O 63%, Na 31%", "motion": "turns HSeO₄ groups"}, {"frequency_cm-1": 104, "symmetry": "Au (∥ b)", "relative_intensity": 0, "raman_active": false, "kinetic_energy": "O 60%, Se 33%", "motion": "shifts HSeO₄ groups"}, {"frequency_cm-1": 105, "symmetry": "Bu (⊥ b)", "relative_intensity": 0, "raman_active": false, "kinetic_energy": "O 93%", "motion": "turns HSeO₄ groups"}, {"frequency_cm-1": 109, "symmetry": "Bg", "relative_intensity": null, "raman_active": true, "kinetic_energy": "O 80%, Se 15%", "motion": "turns HSeO₄ groups"}, {"frequency_cm-1": 110, "symmetry": "Ag", "relative_intensity": null, "raman_active": true, "kinetic_energy": "O 44%, Se 30%, Na 26%"}, {"frequency_cm-1": 127, "symmetry": "Au (∥ b)", "relative_intensity": 0, "raman_active": false, "kinetic_energy": "O 77%, Na 21%", "motion": "turns HSeO₄ groups"}, {"frequency_cm-1": 130, "symmetry": "Ag", "relative_intensity": null, "raman_active": true, "kinetic_energy": "O 65%, Na 30%", "motion": "turns HSeO₄ groups"}, {"frequency_cm-1": 133, "symmetry": "Bu (⊥ b)", "relative_intensity": 0, "raman_active": false, "kinetic_energy": "O 82%", "motion": "turns HSeO₄ groups"}, {"frequency_cm-1": 138, "symmetry": "Au (∥ b)", "relative_intensity": 0, "raman_active": false, "kinetic_energy": "Na 78%, O 21%"}, {"frequency_cm-1": 143, "symmetry": "Bg", "relative_intensity": null, "raman_active": true, "kinetic_energy": "Se 44%, O 41%", "motion": "shifts HSeO₄ groups"}, {"frequency_cm-1": 158, "symmetry": "Bg", "relative_intensity": null, "raman_active": true, "kinetic_energy": "O 55%, Na 39%"}, {"frequency_cm-1": 163, "symmetry": "Bg", "relative_intensity": null, "raman_active": true, "kinetic_energy": "O 57%, Na 38%"}, {"frequency_cm-1": 165, "symmetry": "Ag", "relative_intensity": null, "raman_active": true, "kinetic_energy": "Na 58%, O 28%"}, {"frequency_cm-1": 173, "symmetry": "Au (∥ b)", "relative_intensity": 0, "raman_active": false, "kinetic_energy": "Na 89%"}, {"frequency_cm-1": 176, "symmetry": "Bu (⊥ b)", "relative_intensity": 0, "raman_active": false, "kinetic_energy": "Na 59%, O 37%"}, {"frequency_cm-1": 179, "symmetry": "Ag", "relative_intensity": null, "raman_active": true, "kinetic_energy": "O 61%, Na 27%"}, {"frequency_cm-1": 183, "symmetry": "Bu (⊥ b)", "relative_intensity": 3, "raman_active": false, "kinetic_energy": "Na 81%"}, {"frequency_cm-1": 186, "symmetry": "Au (∥ b)", "relative_intensity": 3, "raman_active": false, "kinetic_energy": "Na 60%, O 36%"}, {"frequency_cm-1": 193, "symmetry": "Ag", "relative_intensity": null, "raman_active": true, "kinetic_energy": "Na 55%, O 38%"}, {"frequency_cm-1": 194, "symmetry": "Bu (⊥ b)", "relative_intensity": 6, "raman_active": false, "kinetic_energy": "Na 83%"}, {"frequency_cm-1": 200, "symmetry": "Bg", "relative_intensity": null, "raman_active": true, "kinetic_energy": "Na 50%, O 47%"}, {"frequency_cm-1": 203, "symmetry": "Ag", "relative_intensity": null, "raman_active": true, "kinetic_energy": "Na 63%, O 32%"}, {"frequency_cm-1": 205, "symmetry": "Bg", "relative_intensity": null, "raman_active": true, "kinetic_energy": "O 48%, Na 43%"}, {"frequency_cm-1": 215, "symmetry": "Bg", "relative_intensity": null, "raman_active": true, "kinetic_energy": "Na 86%"}, {"frequency_cm-1": 241, "symmetry": "Au (∥ b)", "relative_intensity": 0, "raman_active": false, "kinetic_energy": "O 78%, Na 19%", "motion": "turns HSeO₄ groups"}, {"frequency_cm-1": 247, "symmetry": "Bu (⊥ b)", "relative_intensity": 2, "raman_active": false, "kinetic_energy": "O 68%, Na 29%", "motion": "turns HSeO₄ groups"}, {"frequency_cm-1": 314, "symmetry": "Bu (⊥ b)", "relative_intensity": 2, "raman_active": false, "kinetic_energy": "O 90%", "motion": "bends HSeO₄ groups"}, {"frequency_cm-1": 316, "symmetry": "Bg", "relative_intensity": null, "raman_active": true, "kinetic_energy": "O 92%", "motion": "bends HSeO₄ groups"}, {"frequency_cm-1": 318, "symmetry": "Au (∥ b)", "relative_intensity": 0, "raman_active": false, "kinetic_energy": "O 90%", "motion": "bends HSeO₄ groups"}, {"frequency_cm-1": 318, "symmetry": "Ag", "relative_intensity": null, "raman_active": true, "kinetic_energy": "O 94%", "motion": "bends HSeO₄ groups"}, {"frequency_cm-1": 323, "symmetry": "Bg", "relative_intensity": null, "raman_active": true, "kinetic_energy": "O 91%", "motion": "bends HSeO₄ groups"}, {"frequency_cm-1": 332, "symmetry": "Ag", "relative_intensity": null, "raman_active": true, "kinetic_energy": "O 90%", "motion": "bends HSeO₄ groups"}, {"frequency_cm-1": 334, "symmetry": "Bu (⊥ b)", "relative_intensity": 0, "raman_active": false, "kinetic_energy": "O 90%", "motion": "bends HSeO₄ groups"}, {"frequency_cm-1": 344, "symmetry": "Au (∥ b)", "relative_intensity": 3, "raman_active": false, "kinetic_energy": "O 87%", "motion": "bends HSeO₄ groups"}, {"frequency_cm-1": 364, "symmetry": "Ag", "relative_intensity": null, "raman_active": true, "kinetic_energy": "O 76%, Se 21%", "motion": "bends HSeO₄ groups"}, {"frequency_cm-1": 375, "symmetry": "Bg", "relative_intensity": null, "raman_active": true, "kinetic_energy": "O 78%, Se 20%", "motion": "bends HSeO₄ groups"}, {"frequency_cm-1": 375, "symmetry": "Bu (⊥ b)", "relative_intensity": 5, "raman_active": false, "kinetic_energy": "O 76%, Se 21%", "motion": "bends HSeO₄ groups"}, {"frequency_cm-1": 381, "symmetry": "Au (∥ b)", "relative_intensity": 6, "raman_active": false, "kinetic_energy": "O 76%, Se 19%", "motion": "bends HSeO₄ groups"}, {"frequency_cm-1": 388, "symmetry": "Bu (⊥ b)", "relative_intensity": 1, "raman_active": false, "kinetic_energy": "O 79%, Se 19%", "motion": "bends HSeO₄ groups"}, {"frequency_cm-1": 389, "symmetry": "Au (∥ b)", "relative_intensity": 0, "raman_active": false, "kinetic_energy": "O 83%, Se 15%", "motion": "bends HSeO₄ groups"}, {"frequency_cm-1": 394, "symmetry": "Ag", "relative_intensity": null, "raman_active": true, "kinetic_energy": "O 79%, Se 19%", "motion": "bends HSeO₄ groups"}, {"frequency_cm-1": 408, "symmetry": "Bg", "relative_intensity": null, "raman_active": true, "kinetic_energy": "O 82%, Se 16%", "motion": "bends HSeO₄ groups"}, {"frequency_cm-1": 424, "symmetry": "Bu (⊥ b)", "relative_intensity": 4, "raman_active": false, "kinetic_energy": "O 83%", "motion": "bends HSeO₄ groups"}, {"frequency_cm-1": 430, "symmetry": "Au (∥ b)", "relative_intensity": 0, "raman_active": false, "kinetic_energy": "O 84%", "motion": "bends HSeO₄ groups"}, {"frequency_cm-1": 433, "symmetry": "Ag", "relative_intensity": null, "raman_active": true, "kinetic_energy": "O 83%", "motion": "bends HSeO₄ groups"}, {"frequency_cm-1": 439, "symmetry": "Bg", "relative_intensity": null, "raman_active": true, "kinetic_energy": "O 86%", "motion": "bends HSeO₄ groups"}, {"frequency_cm-1": 668, "symmetry": "Ag", "relative_intensity": null, "raman_active": true, "kinetic_energy": "O 79%, Se 17%", "motion": "stretches Se–O"}, {"frequency_cm-1": 673, "symmetry": "Au (∥ b)", "relative_intensity": 10, "raman_active": false, "kinetic_energy": "O 81%, Se 17%", "motion": "stretches Se–O"}, {"frequency_cm-1": 679, "symmetry": "Bu (⊥ b)", "relative_intensity": 5, "raman_active": false, "kinetic_energy": "O 81%, Se 17%", "motion": "stretches Se–O"}, {"frequency_cm-1": 683, "symmetry": "Bg", "relative_intensity": null, "raman_active": true, "kinetic_energy": "O 78%, Se 19%", "motion": "stretches Se–O"}, {"frequency_cm-1": 779, "symmetry": "Au (∥ b)", "relative_intensity": 0, "raman_active": false, "kinetic_energy": "H 90%", "motion": "bends HSeO₄ groups"}, {"frequency_cm-1": 783, "symmetry": "Bu (⊥ b)", "relative_intensity": 4, "raman_active": false, "kinetic_energy": "H 91%", "motion": "bends HSeO₄ groups"}, {"frequency_cm-1": 783, "symmetry": "Ag", "relative_intensity": null, "raman_active": true, "kinetic_energy": "H 91%", "motion": "bends HSeO₄ groups"}, {"frequency_cm-1": 784, "symmetry": "Bg", "relative_intensity": null, "raman_active": true, "kinetic_energy": "H 89%", "motion": "bends HSeO₄ groups"}, {"frequency_cm-1": 854, "symmetry": "Ag", "relative_intensity": null, "raman_active": true, "kinetic_energy": "O 91%", "motion": "stretches Se–O"}, {"frequency_cm-1": 864, "symmetry": "Bg", "relative_intensity": null, "raman_active": true, "kinetic_energy": "O 89%", "motion": "stretches Se–O"}, {"frequency_cm-1": 875, "symmetry": "Bu (⊥ b)", "relative_intensity": 17, "raman_active": false, "kinetic_energy": "O 88%", "motion": "stretches Se–O"}, {"frequency_cm-1": 881, "symmetry": "Au (∥ b)", "relative_intensity": 0, "raman_active": false, "kinetic_energy": "O 94%", "motion": "stretches Se–O symmetrically"}, {"frequency_cm-1": 898, "symmetry": "Bu (⊥ b)", "relative_intensity": 15, "raman_active": false, "kinetic_energy": "O 83%, Se 16%", "motion": "stretches Se–O"}, {"frequency_cm-1": 904, "symmetry": "Ag", "relative_intensity": null, "raman_active": true, "kinetic_energy": "O 82%, Se 18%", "motion": "stretches Se–O antisymmetrically"}, {"frequency_cm-1": 922, "symmetry": "Bg", "relative_intensity": null, "raman_active": true, "kinetic_energy": "O 79%, Se 21%", "motion": "stretches Se–O antisymmetrically"}, {"frequency_cm-1": 930, "symmetry": "Au (∥ b)", "relative_intensity": 17, "raman_active": false, "kinetic_energy": "O 77%, Se 21%", "motion": "stretches Se–O antisymmetrically"}, {"frequency_cm-1": 941, "symmetry": "Bu (⊥ b)", "relative_intensity": 16, "raman_active": false, "kinetic_energy": "O 78%, Se 21%", "motion": "stretches Se–O antisymmetrically"}, {"frequency_cm-1": 948, "symmetry": "Au (∥ b)", "relative_intensity": 0, "raman_active": false, "kinetic_energy": "O 76%, Se 23%", "motion": "stretches Se–O antisymmetrically"}, {"frequency_cm-1": 950, "symmetry": "Ag", "relative_intensity": null, "raman_active": true, "kinetic_energy": "O 79%, Se 20%", "motion": "stretches Se–O antisymmetrically"}, {"frequency_cm-1": 961, "symmetry": "Bg", "relative_intensity": null, "raman_active": true, "kinetic_energy": "O 79%, Se 20%", "motion": "stretches Se–O antisymmetrically"}, {"frequency_cm-1": 1273, "symmetry": "Au (∥ b)", "relative_intensity": 0, "raman_active": false, "kinetic_energy": "H 92%", "motion": "bends HSeO₄ groups"}, {"frequency_cm-1": 1274, "symmetry": "Bu (⊥ b)", "relative_intensity": 16, "raman_active": false, "kinetic_energy": "H 90%", "motion": "bends HSeO₄ groups"}, {"frequency_cm-1": 1287, "symmetry": "Ag", "relative_intensity": null, "raman_active": true, "kinetic_energy": "H 90%", "motion": "bends HSeO₄ groups"}, {"frequency_cm-1": 1295, "symmetry": "Bg", "relative_intensity": null, "raman_active": true, "kinetic_energy": "H 90%", "motion": "bends HSeO₄ groups"}, {"frequency_cm-1": 3081, "symmetry": "Ag", "relative_intensity": null, "raman_active": true, "kinetic_energy": "H 94%", "motion": "stretches O–H"}, {"frequency_cm-1": 3086, "symmetry": "Bg", "relative_intensity": null, "raman_active": true, "kinetic_energy": "H 94%", "motion": "stretches O–H"}, {"frequency_cm-1": 3118, "symmetry": "Au (∥ b)", "relative_intensity": 100, "raman_active": false, "kinetic_energy": "H 94%", "motion": "stretches O–H"}, {"frequency_cm-1": 3145, "symmetry": "Bu (⊥ b)", "relative_intensity": 33, "raman_active": false, "kinetic_energy": "H 94%", "motion": "stretches O–H"}]}, "ground_state": {"method": "r²SCAN", "program": "dft", "energy_above_hull_meV_per_atom": 0, "magnetic_order": "none"}, "notes_on_the_results": {"notes": ["The Born charges, as means over directions and each element's atoms, are 1.18 for Na, 0.67 for H, 3.10 for Se and −1.24 for O. A line's dipole needn't follow from the mean Born charges, since their principal values run from 0.23 to 1.37 for H and from −1.99 to −0.69 for O."]}, "run_times": {"this_property": ["r²SCAN DFPT Γ-point phonons, permittivity and Born charges with their ground state (28 atoms, 24 k-points, further k-points of its own for the field's response): 81 s on 16 vCPUs (Intel Xeon)."]}}